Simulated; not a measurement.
{"formula": "BaCaMgBi2", "space_group": "Cmc2_1", "property": "Seebeck coefficient against doping and temperature", "of": {"carriers": "holes"}, "method": {"name": "Boltzmann equation at a constant relaxation time, on r²SCAN's bands with spin–orbit coupling and without rVV10", "program": "The DFT code and BoltzTraP2 26.3.1", "known_error": "In our tests on six undoped semimetals at 300 K, it had the wrong sign in four, and missed the measured coefficients by 9 to 177 μV/K. In later tests with the DFT code on ScAs and WSi₂, whose bands overlap by over 1 eV, it had the right signs, and missed their small coefficients by up to 7 μV/K. In our tests on 18 doped crystals with gaps under 1 eV in r²SCAN, it missed 76 measured coefficients by 24 μV/K in the median, and nine in ten by under 100. Our checks add no k-points between the lines that a note describes, so a value can occasionally be off by several times what they show, above all where many bands cross near an edge, as in a supercell."}, "notes": ["Each mass is that of one parabolic band with as many holes and the same conductivity or Seebeck coefficient. Those are of the holes alone, and count the undoped crystal's own among them.", "The values without an axis are for grains of all orientations side by side.", "While one sign of carrier conducts, the coefficient depends on how the relaxation time changes with energy, and not on its length. The second set of values has scattering in proportion to the density of states, which in doped crystals missed measurements by more, nearly always falling short, and sometimes had the wrong sign.", "Doping only moves the Fermi level in the static crystal's bands, which is crude at 10²¹ per cm³. Phonon drag and polarons are left out, and whether the crystal can be so doped or so heated isn't calculated.", "The remaining notes are on the crystal's structure and ground state.", "Without spin–orbit coupling, the gap in r²SCAN+rVV10 of a compound of Pb, Bi or Po can be far wider than the real one, as it is in PbTe and Bi₂Te₃.", "With spin–orbit coupling a gap in r²SCAN+rVV10 is usually too narrow, so it needn't be nearer the real one than the gap without."], "caution": "Some of these results are doubtful; see the notes after them.", "values": {"net_doping_per_cm3": [1e+18, 1e+19, 1e+20, 1e+21], "seebeck_coefficient_microvolt_per_K": {"300 K": [125, 122, 47, null], "600 K": [16, 114, 95, null], "900 K": [-6, 44, 130, null]}, "seebeck_coefficient_with_scattering_by_density_of_states_microvolt_per_K": {"300 K": [147, 68, -2, null], "600 K": [64, 83, 12, null], "900 K": [31, 45, 31, null]}, "seebeck_coefficient_by_axis_microvolt_per_K": {"a": {"300 K": [-85, 130, 63, null], "600 K": [-155, -3, 118, null], "900 K": [-142, -93, 140, null]}, "b": {"300 K": [166, 131, 58, null], "600 K": [86, 157, 107, null], "900 K": [77, 117, 142, null]}, "c": {"300 K": [213, 116, 34, null], "600 K": [152, 160, 77, null], "900 K": [126, 143, 118, null]}}, "conductivity_over_relaxation_time_1e18_per_ohm_m_s": {"300 K": [0.27, 1.3, 7.2, null], "600 K": [1.1, 1.5, 6.9, null], "900 K": [2.5, 2.5, 6.5, null]}, "conductivity_over_relaxation_time_by_axis_1e18_per_ohm_m_s": {"a": {"300 K": [0.22, 0.68, 5.5, null], "600 K": [1.4, 1.2, 5.5, null], "900 K": [3.4, 3.0, 5.5, null]}, "b": {"300 K": [0.13, 0.68, 4.9, null], "600 K": [0.56, 0.81, 4.8, null], "900 K": [1.3, 1.4, 4.5, null]}, "c": {"300 K": [0.47, 2.4, 11, null], "600 K": [1.4, 2.4, 11, null], "900 K": [2.7, 3.2, 9.6, null]}}, "undoped_seebeck_coefficient_microvolt_per_K": {"300 K": 31, "600 K": 0, "900 K": -11}, "undoped_seebeck_coefficient_with_scattering_by_density_of_states_microvolt_per_K": {"300 K": 123, "600 K": 58, "900 K": 29}, "undoped_seebeck_coefficient_by_axis_microvolt_per_K": {"a": {"300 K": -202, "600 K": -168, "900 K": -147}, "b": {"300 K": 91, "600 K": 71, "900 K": 71}, "c": {"300 K": 200, "600 K": 147, "900 K": 123}}, "undoped_conductivity_over_relaxation_time_1e18_per_ohm_m_s": {"300 K": 0.23, "600 K": 1.1, "900 K": 2.5}, "undoped_conductivity_over_relaxation_time_by_axis_1e18_per_ohm_m_s": {"a": {"300 K": 0.26, "600 K": 1.4, "900 K": 3.4}, "b": {"300 K": 0.1, "600 K": 0.54, "900 K": 1.2}, "c": {"300 K": 0.32, "600 K": 1.4, "900 K": 2.7}}, "undoped_carriers_of_each_sign_per_cm3": {"300 K": 9.8e+17, "600 K": 5.9e+18, "900 K": 1.6e+19}, "fermi_level_below_the_valence_band_top_eV": {"300 K": [-0.01, 0.06, 0.25, null], "600 K": [-0.01, 0.04, 0.22, null], "900 K": [0.0, 0.02, 0.19, null]}, "conductivity_mass_in_electron_masses": {"300 K": [0.2, 0.23, 0.39, null], "600 K": [0.27, 0.28, 0.41, null], "900 K": [0.35, 0.35, 0.44, null]}, "seebeck_mass_in_electron_masses": {"300 K": [0.21, 0.22, 0.34, null], "600 K": [0.25, 0.25, 0.37, null], "900 K": [0.31, 0.32, 0.4, null]}, "highest_power_factor_over_relaxation_time_1e10_W_per_m_K2_s": {"300 K": 2.1, "600 K": 7.3, "900 K": 14}, "doping_at_that_power_factor_per_cm3": {"300 K": 2e+20, "600 K": 3e+20, "900 K": 3e+20}, "seebeck_coefficient_at_that_power_factor_microvolt_per_K": {"300 K": 39, "600 K": 71, "900 K": 96}, "with_a_coefficient_of_at_least_100_microvolt_per_K": {"highest_power_factor_over_relaxation_time_1e10_W_per_m_K2_s": {"300 K": 1.9, "600 K": 5.9, "900 K": 14}, "doping_at_that_power_factor_per_cm3": {"300 K": 1e+19, "600 K": 8e+19, "900 K": 3e+20}, "seebeck_coefficient_at_that_power_factor_microvolt_per_K": {"300 K": 120, "600 K": 101, "900 K": 101}}, "gap_of_these_bands_eV": 0.07}, "structure": {"cell": {"a": 4.859, "b": 18.966, "c": 7.509}, "sites": [["Ba", "4a", 0, 0.1978, 0], ["Ca", "4a", 0, 0.0195, 0.2917], ["Mg", "4a", 0, 0.4067, 0.1185], ["Bi", "4a", 0, 0.1655, 0.5151], ["Bi", "4a", 0, 0.4406, 0.5102]], "relaxed_in": "r²SCAN+rVV10", "starting_structure": "a calculated one from the Open Quantum Materials Database"}, "ground_state": {"method": "r²SCAN+rVV10", "program": "dft", "energy_above_hull_meV_per_atom": 0, "magnetic_order": "none"}, "notes_on_the_results": {"notes": ["The undoped crystal's own electrons and holes change the coefficient by 10 μV/K or more up to 10¹⁸ per cm³ at 300 K, up to 10¹⁹ at 600 K and up to 10²⁰ at 900 K, and the second set's often at heavier doping and lower temperature too. Those values, of which some even have their sign reversed, hang on the gap, and on giving electrons and holes the same relaxation time. r²SCAN usually makes a gap too narrow. HSE06 gives these bands a gap of 0.11 eV.", "The bands have a gap of 0.07 eV, against a gap of 0.49 eV without spin–orbit coupling. A narrow gap or an overlap can change much with the method, and these results with it.", "Within 0.3 eV of their top, the valence bands have maxima at Γ (one valley) and at Γ (one valley, 0.25 eV lower).", "The sums count the calculated bands' states within 1.2 eV of the band edges, with BoltzTraP2's limit on the Fermi function's argument (fd._FD_XMAX) set to 60. For the second set, our script finds the mean squared velocity at each energy in bins of 0.005 meV, on up to eight randomly shifted k-meshes.", "BoltzTraP2 interpolated the bands from 344 k-points that symmetry leaves distinct, and misses further points near the edges by about 1 meV. The crystal's lattice planes lie up to 9.5 Å apart, so each k-point near a band edge was put on a line of 16 across the zone, at right angles to those planes. As a check, the sums were repeated with lines of half as many, and with a Fourier series that is smoother from one line to the next, and on a coarser mesh of the interpolated bands, each time with other random shifts. That changes the given tables of Seebeck coefficients and conductivities by 3% or less, with a coefficient's size taken as at least 86 μV/K and at most 500.", "The undoped values hang on the gap, and the coefficient above all on the assumption that electrons and holes have the same relaxation time. At 900 K the two sets disagree even in its sign, so the bands alone don't settle it.", "A null Seebeck coefficient at one doping is where the Fermi level would lie over 0.5 eV beyond the gap, which wasn't calculated.", "The highest power factor is sought among the dopings of 10¹⁷ to 10²¹ per cm³ that give the coefficient the carriers' own sign, and leave the Fermi level within 0.5 eV of the gap. At 300, 600 and 900 K its coefficient is under 100 μV/K in size, so the carriers' own conduction of heat would leave a poor thermoelectric."]}, "run_times": {"this_property": ["r²SCAN single point, 2 runs (10 atoms): 16 s (36 k-points) and 23 s (144 k-points) on 4 vCPUs (AMD EPYC).", "r²SCAN single point with band energies (10 atoms, 80 k-points, bands at 102 k-points): 21 s on 16 vCPUs (AMD EPYC).", "r²SCAN single point with band energies, 2 runs (10 atoms, 80 k-points): 23 s (bands at 18 k-points) and 25 s (bands at 14 k-points) on 4 vCPUs (AMD EPYC).", "r²SCAN+SOC single point with band energies, 4 runs (10 atoms, 48 k-points): from 19 s (bands at 18 k-points) to 49 s (bands at 68 k-points) on 16 vCPUs (AMD EPYC), summing to 2.3 min.", "r²SCAN+SOC single point with band energies (10 atoms, 48 k-points, bands at 208 k-points): 2.7 min on 16 vCPUs (Intel Xeon).", "BoltzTraP2, band interpolation and Boltzmann transport, 4 runs (10 atoms, 14 bands): from 20 s to 46 s (both of those: 344 irreducible k-points) on 4 vCPUs (AMD EPYC), summing to 2.0 min.", "BoltzTraP2, band interpolation and search for valleys (10 atoms, 14 bands, 142 irreducible k-points): 8 s on 4 vCPUs (AMD EPYC).", "Together these used 1.7 vCPU-hours."]}}